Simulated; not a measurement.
{"formula": "Ir2MnAl", "space_group": "Fm-3m", "property": "Bader charges", "method": {"name": "r²SCAN, with Bader's analysis of the density", "program": "our DFT code", "known_error": "In our tests on over 100 crystals, our DFT code's and VASP's mean charges of an element differed by 0.01 e in the median, and by about 0.3 e at most, in perchlorates, where our DFT code's match a calculation with all the electrons."}, "notes": ["A Bader charge is not an oxidation state: in a salt it's usually smaller, and in an alloy it also counts how the atoms share the space.", "Our own script averages the atoms' charges, and gives any maximum of the density on a bond between two like atoms of a non-metal or metalloid to those atoms.", "Electrons between the atoms, as in an electride, count as an atom's unless the density has a maximum there.", "The values leave out spin–orbit coupling.", "The remaining notes are on the crystal's structure and ground state.", "r²SCAN can give a metal moments that are too large, or that the real one lacks, and can choose the wrong order."], "caution": "The crystal's structure or ground state is in some doubt; see the notes after the results.", "structure": {"cell": {"a": 6.032}, "sites": [["Ir", "8c", 0.25, 0.25, 0.25], ["Mn", "4a", 0, 0, 0], ["Al", "4b", 0.5, 0.5, 0.5]], "relaxed_in": "r²SCAN", "starting_structure": "a calculated one from the Materials Project"}, "values": {"mean_charges_e": {"Ir": -1.6, "Mn": 0.98, "Al": 2.21}, "mean_basin_volumes_Å3": {"Ir": 20.7, "Mn": 9.1, "Al": 4.5}}, "ground_state": {"method": "r²SCAN", "program": "our DFT code", "energy_above_hull_meV_per_atom": 18, "magnetic_order": "antiferromagnetic"}, "notes_on_the_results": {"notes": ["The remaining notes are on the crystal's structure and ground state.", "In its magnetic order, a distortion shifts atoms by up to 0.01 Å, which is averaged out in the structure that is given."]}, "run_times": {"this_property": ["Our DFT code, r²SCAN single point with Bader charges (8 atoms, 864 k-points, spin-polarised): 81 s on 4 vCPUs (AMD EPYC)."]}}